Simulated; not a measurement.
{"formula": "Ti5Nb", "space_group": "Cmmm", "property": "orbital make-up of the electronic states", "method": {"name": "r²SCAN, with Löwdin's projections of the states", "program": "our DFT code", "known_error": "In our tests on 61 crystals, our DFT code and VASP agreed within 0.05 eV on a centre and 1 point on a share nine times in ten, but another choice of orbitals often changes a share by 10 to 60% of itself, and typically moves a centre by 0.1 eV, or by 0.3 for an early metal's d and 0.7 for a metal's p."}, "notes": ["Our DFT code projects the states on free atoms' orbitals, made orthogonal by Löwdin's method, and our own script averages over energy, so counts and shares are approximate.", "A shell's centre is the mean energy of the middle 80% of its filled states, over all its element's atoms, and its marks are the means around their 10% and 90% points. Its count includes its share of the bonds, so a formally empty shell has one too.", "Energies are from the Fermi level, and states are counted down to −17 eV. A shell may have gaps between its marks, so its centre is a mean and needn't be a level. Weight in a distant band can pull a mark far out, and the centre too.", "Densities of states are of both spins, and are converged to about 5%, except beside narrow peaks and in dips. Those at the Fermi level are averaged over about 0.1 eV, so beside a steep edge they take in its tail.", "The rest of the states lies in shells that aren't named, such as most elements' outer s, or in no orbital, as between the atoms. Most metals' empty p shells aren't projected on, so their neighbours' counts and shares take in part of that weight."], "caution": "The crystal's structure or ground state is in some doubt; see the notes after the results.", "structure": {"cell": {"a": 4.631, "b": 13.7, "c": 3.349}, "sites": [["Ti", "2a", 0, 0, 0], ["Ti", "4i", 0, 0.3371, 0], ["Ti", "4j", 0, 0.169, 0.5], ["Nb", "2c", 0.5, 0, 0.5]], "relaxed_in": "r²SCAN", "starting_structure": "a calculated one from the Alexandria database"}, "values": {"filled_shells": {"Ti 3d": {"electrons_per_atom": 2.9, "centre_eV": -1.09, "lower_mark_eV": -2.4, "upper_mark_eV": -0.3}, "Nb 4d": {"electrons_per_atom": 4.6, "centre_eV": -1.52, "lower_mark_eV": -2.8, "upper_mark_eV": -0.4}}, "states_at_the_fermi_level_per_eV_per_atom": 1.25, "mean_states_per_eV_per_atom_in_ranges_from_the_fermi_level": {"−1.5 to 0 eV": 1.49, "−0.3 to 0 eV": 1.23, "0 to 0.3 eV": 1.16, "0 to 1.5 eV": 1.11}, "shares_at_the_fermi_level_percent": {"Ti 3d": 68, "Nb 4d": 14, "the rest": 18}, "states_at_the_fermi_level_per_eV_per_atom_of_its_element": {"Ti 3d": 1.01, "Nb 4d": 1.05}}, "ground_state": {"method": "r²SCAN", "program": "our DFT code", "energy_above_hull_meV_per_atom": 70, "magnetic_order": "antiferromagnetic"}, "notes_on_the_results": {"notes": ["Within 1.5 eV of the Fermi level the density of states, per eV and atom and averaged over about 0.1 eV, is highest (2.13) at −0.50 eV. It stays above half of that from −1.13 to +1.08 eV. Within 1.5 eV of the Fermi level it is lowest (0.45) at the upper end of that range.", "The remaining notes are on the crystal's structure and ground state.", "Only some starts reach its moments, and DFT often gives such a metal moments that the real one lacks, so this one's may not be real.", "In its magnetic order, a distortion shifts atoms by up to 0.02 Å, which is averaged out in the structure that is given."]}, "run_times": {"this_property": ["Our DFT code, r²SCAN single point with density of states (12 atoms, 8×8×8 k-mesh, 15×15×15 k-mesh for the density of states, spin-polarised): 85 s on 16 vCPUs (AMD EPYC)."]}}